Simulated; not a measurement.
{"formula": "GaAs", "crystal": "GaAs", "space_group": "F-43m", "property": "how much a point defect lowers the lattice thermal conductivity", "of": {"defect": "Cu on Ga's site", "site": "4a (0, 0, 0)", "charge": -1, "unpaired_electrons": 1, "masses_amu": {"Cu": 63.5, "Ga": 69.7}, "1e20_per_cm3_as_percent_of_the_atoms": 0.23}, "method": {"programs": "VASP 6.6.1, with our own scripts for the relaxations and force constants", "steps": ["The defect's spin and starting structure were taken from a separate search of ours in VASP, among several structures. By that search's energies in r²SCAN, set against HSE06's band edges, this is its stable charge for Fermi levels from 0.2 to 0.56 eV above the valence-band top, in a gap of 1.36 eV.", "The aim was to relax it in r²SCAN in supercells of 64 and 216 sites, and in HSE06 and PBEsol in 64, in a uniform background charge, and to take its force constants from moving the nearby atoms by ±0.02 Å, for its scattering of phonons. The runs have a cutoff of 420 eV and one k-point, away from Γ, but for r²SCAN's relaxation in the small supercell, which has 4 symmetric ones."], "sites_in_the_supercells": {"small": 64, "large": 216}}, "no_result": "Relaxed in r²SCAN, in the small supercell with 4 symmetric k-points, its highest filled level lies only 0.04 eV below the lowest empty one of that spin. Its vibrations would then mix those levels, which force constants don't describe.", "structure": {"host": {"cell_in_Å": {"r²SCAN": {"a": 5.672}, "HSE06": {"a": 5.667}, "PBEsol": {"a": 5.683}}, "sites_in_r²SCAN": [["Ga", "4a", 0.0, 0.0, 0.0], ["As", "4c", 0.25, 0.25, 0.25]], "starting_structure": "a measured one from the Crystallography Open Database"}}, "notes": ["VASP prints its BRMIX warning once in a charged cell's first, rough run, since that starts from neutral atoms' density. That one is harmless."], "run_times": ["r²SCAN relaxation in VASP (64 atoms): 931 s on 32 vCPUs (Intel Xeon)."]}